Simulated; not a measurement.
{"formula": "ScTa2Ru", "space_group": "Immm", "property": "optical response and colour of a metal", "method": {"name": "r²SCAN", "program": "dft", "known_error": "In our tests on 21 metals, its reflectance near 633 nm missed the measured one by 4 percentage points in the median, but by 19 to 28 in copper, TiN and AuAl₂, and in an earlier test by 38 in VN."}, "notes": ["The spectrum is that of independent particles, without local fields or spin–orbit coupling. The free electrons' damping isn't calculated, but taken as 0.1 eV. The transitions between bands are smeared by 0.1 eV, and their lifetimes, which would smooth peaks and dips, are left out.", "A reflectance is a flat surface's at normal incidence, and the colour is that of its mirror reflection in daylight. They and ε are means over polarisations. The film is free-standing and has that mean ε, and the sunlight is AM1.5G. The sphere is far smaller than the wavelength, and a value for a range is a mean over photon energy.", "The lowest plasmon is taken as the first energy at which ε₁ rises through zero with an ε₂ under 2, or under 5 if that zero is sharp. The strongest peak of energy loss can lie far higher. Over 8 eV ε₁ often grazes zero, so the plasmon can be many eV wide, and another zero could have counted. Its energy hasn't been tested against measurement."], "structure": {"cell": {"a": 3.199, "b": 4.529, "c": 9.61}, "sites": [["Sc", "2a", 0, 0, 0], ["Ta", "4j", 0.5, 0, 0.2679], ["Ru", "2c", 0.5, 0.5, 0]], "relaxed_in": "r²SCAN", "starting_structure": "a calculated one from the Alexandria database"}, "values": {"unscreened_plasma_energy_of_free_electrons_eV": 4.78, "least_unscreened_plasma_energy_over_polarisations_eV": 3.68, "polarisation_of_plasmon_and_onset": "along a", "lowest_plasmon_eV": 14.93, "interband_onset_eV": null, "reflectance_percent": {"450 nm": 57, "550 nm": 58, "633 nm": 55, "650 nm": 55}, "permittivity_at_633_nm": {"ε1": 10, "ε2": 29}, "interband_ε2": {"0.5 eV": 38, "0.75 eV": 30, "1 eV": 32, "1.25 eV": 28, "1.5 eV": 23, "2 eV": 29, "3 eV": 22, "5 eV": 13}, "colour_CIELAB": {"L*": 80, "a*": -1, "b*": 0, "C*": 1}, "sunlight_absorbed_by_an_opaque_piece_percent": 42, "daylight_through_a_10_nm_film_percent": 14, "width_of_hyperbolic_range_eV": 0.0, "absorption_of_a_small_sphere_in_water_um2_per_um3": {"400 to 700 nm": 9.3, "700 to 1350 nm": 4.4}, "mean_interband_ε2_from_800_to_2500_nm": 29}, "ground_state": {"method": "r²SCAN", "program": "dft", "energy_above_hull_meV_per_atom": 87, "magnetic_order": "none"}, "notes_on_the_results": {"notes": ["The free electrons' plasma energy is 4.78 eV (5.5 along a, 4.9 along b and 3.7 along c). The plasmon is given for light polarised along a, where the crystal conducts best. That polarisation's ε₁ first rises through zero at 1.08 eV, but with an ε₂ of 23 that is too damped to count as a plasmon. The lowest zero that is sharp, or has little loss, is the plasmon at 14.93 eV.", "Up to 8 eV, the mean ε₂ of the transitions between bands has a local peak of 30 at 2.1 eV. For light polarised along a, the ε₂ of the transitions between bands is already over 1 at 0.3 eV, the lowest energy that is looked at, so no onset is given. A clear window, in which it stays under 1 just above the plasmon, is looked for only where the plasmon lies under 5 eV.", "At 633 nm, depending on the polarisation, it reflects 58% along a, 57% along b and 50% along c, a contrast of 8 points.", "The absorption of a small sphere of it in water has no strong, clear peak between 0.5 and 5 eV, but rises to 43 μm² per μm³ by 5 eV. The sphere's plasmon needs ε₁ near −3.5 and a small ε₂.", "From 2.22 eV to 3.15 eV, ε₁ is negative for one polarisation and positive for another, and that is the widest of several such stretches. But to count as hyperbolic it has to be larger in size than ε₂ in both, and no such range is 0.05 eV wide. Within that stretch it comes nearest at 2.48 eV, where ε is −3.9 + 29i along a, 1.2 + 23i along b and 10 + 28i along c."]}, "run_times": {"this_property": ["r²SCAN single point with independent-particle optics (4 atoms, 960 k-points, 480-point k-mesh for the optics, 70 bands, k·p interpolation between the k-points): 69 s on 4 vCPUs (Intel Xeon)."]}}